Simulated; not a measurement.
{"material": "amorphous Al₀.₈Nd₀.₂O₁.₅ on 4H-SiC", "family": "amorphous insulators on GaN and silicon carbide", "design": {"channel": "4H-SiC", "host": "Al", "guest": "Nd", "share": 0.2, "nitrogen": 0}, "what": "one periodic stack of amorphous Al₀.₈Nd₀.₂O₁.₅ and 4H-SiC(0001), with two interfaces", "formula": "Al35Nd9C120H24O78Si120", "method": "Quenched from the melt with the learned potential PET-MAD, and partly relaxed in r²SCAN (our DFT code) with the channel's inner planes held. The barriers use this stack's line-up, HSE06 edges for the channel, and dielectric-dependent PBE0 edges for the vibrating glass. The channel is two mirrored halves, whose backs are capped with hydrogen and face each other across a gap.", "check_against_measurements": {"summary": "Barriers for holes were compared with 18 photoemission values from three groups, mostly of simple oxides on GaN. A change of insulator within one group's values was 0.63 eV off, against 1.03 eV for predicting no change, but among the metal oxides alone it was hardly better than predicting no change. Barriers for electrons failed the same check (1.6 eV off, no better than no change), and oxynitrides, the interface's own dipole and the other properties are unchecked.", "properties": {"barrier for holes": {"bar": "missed, with an error in a change of 0.63 eV, where 0.5 was allowed and predicting no change gives 1.03", "least_change_taken_as_resolved": "0.65 eV"}}, "failed": {"barrier for electrons": "an error in a change of 1.63 eV, against a bar of 0.50 and 1.60 for predicting no change"}}, "known_limit": "Against 12 measured cases on GaN and SiC, ten of this method's conduction edges were within about 0.8 eV, as often high as low. MgO's was about 3 eV too low, and that of an oxide of Al and Ti 1.5 eV too high. So a change in the barrier for electrons between insulators was no better than predicting none. Where our DFT code holds a lanthanide's 4f shell in the core, it uses pslibrary's PAW files with an added f projector. That projector was set by agreement with VASP, so a repeat in VASP isn't wholly independent.", "caveats": ["The learned potential treated Nd as La. DFT has Nd with its 4f shell in the core, so the edges leave out any 4f levels.", "By our own rule, a cell is partly crystallised if its cations' strongest Bragg peak is over half a perfect crystal's. Glassy ones have 0.15 to 0.4 of it, and some lie between.", "The hybrid's gaps of these glasses can miss those of real films by about 2 eV either way. Silica's is 9.9 eV against a measured 8.9 (Afanas'ev and Stesmans, 2000), and MgO's barriers on GaN are 2.3 eV for holes and 0.1 for electrons, against a measured 1.2 and 2.8 (Supardan and colleagues, 2019)."], "against_photoemission": "This very pair wasn't compared. In the check's Al₂O₃ on 4H-SiC, the insulator's conduction edge over the channel's valence edge is 0.82 eV below one group's measured value, and the barrier for holes is 0.71 eV above one group's measured value. This design may miss by another amount.", "quench_ps": 13.8, "partly_crystallised": false, "strongest_bragg_peak_of_the_cations": 0.192, "barriers_ev": {"electrons": 0.653, "holes": 2.928}, "r2scan_gap_at_one_k_point_ev": 3.072, "largest_force_left_ev_angstrom": 0.199, "structure_from_learned_potential": {"lattice_angstrom": [[9.228, 5.328, 0.0], [-9.228, 5.328, 0.0], [0.0, 0.0, 45.133]], "sites_fractional": [["Si", 0.9971, 0.5075, 0.6074], ["Si", 0.1676, 0.8403, 0.6071], ["Si", 0.001, 0.005, 0.6074], ["Si", 0.1768, 0.3398, 0.611], ["Si", 0.3377, 0.6793, 0.6096], ["Si", 0.338, 0.1718, 0.6064], ["Si", 0.5052, 0.5054, 0.6079], ["Si", 0.6651, 0.8393, 0.6071], ["Si", 0.5109, 0.009, 0.6035], ["Si", 0.6682, 0.335, 0.6068], ["Si", 0.8355, 0.6767, 0.6064], ["Si", 0.8402, 0.1747, 0.6089], ["C", 0.1671, 0.6711, 0.5946], ["C", 0.3376, 0.0052, 0.5933], ["C", 0.1705, 0.173, 0.5944], ["C", 0.3373, 0.5079, 0.5958], ["C", 0.5005, 0.8374, 0.592], ["C", 0.5029, 0.3385, 0.5929], ["C", 0.6677, 0.6725, 0.5935], ["C", 0.8345, 0.006, 0.594], ["C", 0.6766, 0.1753, 0.5917], ["C", 0.8323, 0.5057, 0.5932], ["C", 0.0023, 0.84, 0.5925], ["C", 0.0082, 0.342, 0.5959], ["Si", 0.1667, 0.667, 0.552], ["Si", 0.3335, 0.0007, 0.5512], ["Si", 0.1673, 0.1683, 0.5519], ["Si", 0.3335, 0.5013, 0.5526], ["Si", 0.4998, 0.8333, 0.5509], ["Si", 0.5005, 0.3343, 0.5513], ["Si", 0.6665, 0.6674, 0.5515], ["Si", 0.8331, 0.0011, 0.5519], ["Si", 0.6691, 0.1683, 0.5508], ["Si", 0.833, 0.5008, 0.5513], ["Si", 0.0002, 0.8344, 0.5512], ["Si", 0.002, 0.3349, 0.5524], ["C", 0.1667, 0.5, 0.5376], ["C", 0.3333, 0.8333, 0.5376], ["C", 0.1667, 1.0, 0.5376], ["C", 0.3333, 0.3333, 0.5376], ["C", 0.5, 0.6667, 0.5376], ["C", 0.5, 0.1667, 0.5376], ["C", 0.6667, 0.5, 0.5376], ["C", 0.8333, 0.8333, 0.5376], ["C", 0.6667, 1.0, 0.5376], ["C", 0.8333, 0.3333, 0.5376], ["C", 0.0, 0.6667, 0.5376], ["C", 0.0, 0.1667, 0.5376], ["Si", 0.1667, 0.5, 0.4956], ["Si", 0.3333, 0.8333, 0.4956], ["Si", 0.1667, 1.0, 0.4956], ["Si", 0.3333, 0.3333, 0.4956], ["Si", 0.5, 0.6667, 0.4956], ["Si", 0.5, 0.1667, 0.4956], ["Si", 0.6667, 0.5, 0.4956], ["Si", 0.8333, 0.8333, 0.4956], ["Si", 0.6667, 1.0, 0.4956], ["Si", 0.8333, 0.3333, 0.4956], ["Si", 0.0, 0.6667, 0.4956], ["Si", 0.0, 0.1667, 0.4956], ["C", 0.1667, 0.6667, 0.4816], ["C", 0.3333, 0.0, 0.4816], ["C", 0.1667, 0.1667, 0.4816], ["C", 0.3333, 0.5, 0.4816], ["C", 0.5, 0.8333, 0.4816], ["C", 0.5, 0.3333, 0.4816], ["C", 0.6667, 0.6667, 0.4816], ["C", 0.8333, 0.0, 0.4816], ["C", 0.6667, 0.1667, 0.4816], ["C", 0.8333, 0.5, 0.4816], ["C", 0.0, 0.8333, 0.4816], ["C", 0.0, 0.3333, 0.4816], ["Si", 0.1667, 0.6667, 0.4398], ["Si", 0.3333, 0.0, 0.4398], ["Si", 0.1667, 0.1667, 0.4398], ["Si", 0.3333, 0.5, 0.4398], ["Si", 0.5, 0.8333, 0.4398], ["Si", 0.5, 0.3333, 0.4398], ["Si", 0.6667, 0.6667, 0.4398], ["Si", 0.8333, 0.0, 0.4398], ["Si", 0.6667, 0.1667, 0.4398], ["Si", 0.8333, 0.5, 0.4398], ["Si", 0.0, 0.8333, 0.4398], ["Si", 0.0, 0.3333, 0.4398], ["C", 1.0, 0.5, 0.426], ["C", 0.1667, 0.8333, 0.426], ["C", 0.0, 0.0, 0.426], ["C", 0.1667, 0.3333, 0.426], ["C", 0.3333, 0.6667, 0.426], ["C", 0.3333, 0.1667, 0.426], ["C", 0.5, 0.5, 0.426], ["C", 0.6667, 0.8333, 0.426], ["C", 0.5, 1.0, 0.426], ["C", 0.6667, 0.3333, 0.426], ["C", 0.8333, 0.6667, 0.426], ["C", 0.8333, 0.1667, 0.426], ["Si", 1.0, 0.5, 0.384], ["Si", 0.1667, 0.8333, 0.384], ["Si", 0.0, 0.0, 0.384], ["Si", 0.1667, 0.3333, 0.384], ["Si", 0.3333, 0.6667, 0.384], ["Si", 0.3333, 0.1667, 0.384], ["Si", 0.5, 0.5, 0.384], ["Si", 0.6667, 0.8333, 0.384], ["Si", 0.5, 1.0, 0.384], ["Si", 0.6667, 0.3333, 0.384], ["Si", 0.8333, 0.6667, 0.384], ["Si", 0.8333, 0.1667, 0.384], ["C", 0.1667, 0.6667, 0.3701], ["C", 0.3333, 0.0, 0.3701], ["C", 0.1667, 0.1667, 0.3701], ["C", 0.3333, 0.5, 0.3701], ["C", 0.5, 0.8333, 0.3701], ["C", 0.5, 0.3333, 0.3701], ["C", 0.6667, 0.6667, 0.3701], ["C", 0.8333, 0.0, 0.3701], ["C", 0.6667, 0.1667, 0.3701], ["C", 0.8333, 0.5, 0.3701], ["C", 0.0, 0.8333, 0.3701], ["C", 0.0, 0.3333, 0.3701], ["H", 0.1667, 0.6667, 0.3464], ["H", 0.3333, 0.0, 0.3464], ["H", 0.1667, 0.1667, 0.3464], ["H", 0.3333, 0.5, 0.3464], ["H", 0.5, 0.8333, 0.3464], ["H", 0.5, 0.3333, 0.3464], ["H", 0.6667, 0.6667, 0.3464], ["H", 0.8333, 0.0, 0.3464], ["H", 0.6667, 0.1667, 0.3464], ["H", 0.8333, 0.5, 0.3464], ["H", 0.0, 0.8333, 0.3464], ["H", 0.0, 0.3333, 0.3464], ["Si", 0.9992, 0.5033, 0.0017], ["Si", 0.1719, 0.8374, 0.001], ["Si", 0.0023, 0.0032, 0.0005], ["Si", 0.1675, 0.3346, 0.0001], ["Si", 0.3386, 0.6651, 0.9976], ["Si", 0.3362, 0.1695, 0.0012], ["Si", 0.4956, 0.498, 0.9991], ["Si", 0.6707, 0.8346, 0.9988], ["Si", 0.507, 0.0023, 0.9982], ["Si", 0.6637, 0.3327, 0.001], ["Si", 0.8332, 0.6676, 0.0002], ["Si", 0.8319, 0.1681, 0.0013], ["C", 0.171, 0.6682, 0.0125], ["C", 0.3394, 0.002, 0.014], ["C", 0.1676, 0.1692, 0.0145], ["C", 0.3325, 0.5005, 0.0139], ["C", 0.5024, 0.8329, 0.0124], ["C", 0.5001, 0.3361, 0.0145], ["C", 0.6664, 0.6665, 0.0129], ["C", 0.8342, 0.0015, 0.0136], ["C", 0.6669, 0.1674, 0.0145], ["C", 0.8331, 0.5021, 0.0142], ["C", 0.0011, 0.8338, 0.0139], ["C", 0.0001, 0.3357, 0.014], ["Si", 0.1682, 0.6671, 0.0555], ["Si", 0.335, 0.0004, 0.0557], ["Si", 0.1669, 0.1674, 0.056], ["Si", 0.3333, 0.5003, 0.0556], ["Si", 0.5002, 0.833, 0.055], ["Si", 0.4997, 0.334, 0.056], ["Si", 0.6664, 0.6666, 0.0554], ["Si", 0.8332, 1.0, 0.0557], ["Si", 0.666, 0.1662, 0.056], ["Si", 0.8332, 0.5006, 0.0562], ["Si", 0.0001, 0.8334, 0.0559], ["Si", 0.0, 0.3336, 0.0561], ["C", 0.1667, 0.5, 0.0696], ["C", 0.3333, 0.8333, 0.0696], ["C", 0.1667, 1.0, 0.0696], ["C", 0.3333, 0.3333, 0.0696], ["C", 0.5, 0.6667, 0.0696], ["C", 0.5, 0.1667, 0.0696], ["C", 0.6667, 0.5, 0.0696], ["C", 0.8333, 0.8333, 0.0696], ["C", 0.6667, 1.0, 0.0696], ["C", 0.8333, 0.3333, 0.0696], ["C", 0.0, 0.6667, 0.0696], ["C", 0.0, 0.1667, 0.0696], ["Si", 0.1667, 0.5, 0.1116], ["Si", 0.3333, 0.8333, 0.1116], ["Si", 0.1667, 1.0, 0.1116], ["Si", 0.3333, 0.3333, 0.1116], ["Si", 0.5, 0.6667, 0.1116], ["Si", 0.5, 0.1667, 0.1116], ["Si", 0.6667, 0.5, 0.1116], ["Si", 0.8333, 0.8333, 0.1116], ["Si", 0.6667, 1.0, 0.1116], ["Si", 0.8333, 0.3333, 0.1116], ["Si", 0.0, 0.6667, 0.1116], ["Si", 0.0, 0.1667, 0.1116], ["C", 0.1667, 0.6667, 0.1255], ["C", 0.3333, 0.0, 0.1255], ["C", 0.1667, 0.1667, 0.1255], ["C", 0.3333, 0.5, 0.1255], ["C", 0.5, 0.8333, 0.1255], ["C", 0.5, 0.3333, 0.1255], ["C", 0.6667, 0.6667, 0.1255], ["C", 0.8333, 0.0, 0.1255], ["C", 0.6667, 0.1667, 0.1255], ["C", 0.8333, 0.5, 0.1255], ["C", 0.0, 0.8333, 0.1255], ["C", 0.0, 0.3333, 0.1255], ["Si", 0.1667, 0.6667, 0.1674], ["Si", 0.3333, 0.0, 0.1674], ["Si", 0.1667, 0.1667, 0.1674], ["Si", 0.3333, 0.5, 0.1674], ["Si", 0.5, 0.8333, 0.1674], ["Si", 0.5, 0.3333, 0.1674], ["Si", 0.6667, 0.6667, 0.1674], ["Si", 0.8333, 0.0, 0.1674], ["Si", 0.6667, 0.1667, 0.1674], ["Si", 0.8333, 0.5, 0.1674], ["Si", 0.0, 0.8333, 0.1674], ["Si", 0.0, 0.3333, 0.1674], ["C", 1.0, 0.5, 0.1812], ["C", 0.1667, 0.8333, 0.1812], ["C", 0.0, 0.0, 0.1812], ["C", 0.1667, 0.3333, 0.1812], ["C", 0.3333, 0.6667, 0.1812], ["C", 0.3333, 0.1667, 0.1812], ["C", 0.5, 0.5, 0.1812], ["C", 0.6667, 0.8333, 0.1812], ["C", 0.5, 1.0, 0.1812], ["C", 0.6667, 0.3333, 0.1812], ["C", 0.8333, 0.6667, 0.1812], ["C", 0.8333, 0.1667, 0.1812], ["Si", 1.0, 0.5, 0.2231], ["Si", 0.1667, 0.8333, 0.2231], ["Si", 0.0, 0.0, 0.2231], ["Si", 0.1667, 0.3333, 0.2231], ["Si", 0.3333, 0.6667, 0.2231], ["Si", 0.3333, 0.1667, 0.2231], ["Si", 0.5, 0.5, 0.2231], ["Si", 0.6667, 0.8333, 0.2231], ["Si", 0.5, 1.0, 0.2231], ["Si", 0.6667, 0.3333, 0.2231], ["Si", 0.8333, 0.6667, 0.2231], ["Si", 0.8333, 0.1667, 0.2231], ["C", 0.1667, 0.6667, 0.2371], ["C", 0.3333, 0.0, 0.2371], ["C", 0.1667, 0.1667, 0.2371], ["C", 0.3333, 0.5, 0.2371], ["C", 0.5, 0.8333, 0.2371], ["C", 0.5, 0.3333, 0.2371], ["C", 0.6667, 0.6667, 0.2371], ["C", 0.8333, 0.0, 0.2371], ["C", 0.6667, 0.1667, 0.2371], ["C", 0.8333, 0.5, 0.2371], ["C", 0.0, 0.8333, 0.2371], ["C", 0.0, 0.3333, 0.2371], ["H", 0.1667, 0.6667, 0.2608], ["H", 0.3333, 0.0, 0.2608], ["H", 0.1667, 0.1667, 0.2608], ["H", 0.3333, 0.5, 0.2608], ["H", 0.5, 0.8333, 0.2608], ["H", 0.5, 0.3333, 0.2608], ["H", 0.6667, 0.6667, 0.2608], ["H", 0.8333, 0.0, 0.2608], ["H", 0.6667, 0.1667, 0.2608], ["H", 0.8333, 0.5, 0.2608], ["H", 0.0, 0.8333, 0.2608], ["H", 0.0, 0.3333, 0.2608], ["O", 0.5307, 0.0042, 0.9621], ["O", 0.403, 0.9798, 0.6819], ["O", 0.6908, 0.1878, 0.913], ["Al", 0.9319, 0.9305, 0.7922], ["Al", 0.8385, 0.7564, 0.8487], ["Al", 0.9962, 0.3386, 0.9507], ["O", 0.6011, 0.0337, 0.816], ["O", 0.788, 0.9614, 0.7869], ["Al", 0.4894, 0.2423, 0.7581], ["O", 0.3501, 0.7111, 0.6455], ["O", 0.1619, 0.9961, 0.914], ["O", 0.7876, 0.4537, 0.9166], ["Al", 0.676, 0.3743, 0.7045], ["Al", 0.6179, 0.2946, 0.9292], ["O", 0.4428, 0.4755, 0.8582], ["O", 0.3467, 0.6578, 0.9606], ["O", 0.5, 0.284, 0.6887], ["Al", 0.9337, 0.4058, 0.8234], ["Nd", 0.0633, 0.1568, 0.8984], ["O", 0.3254, 0.1593, 0.9656], ["O", 0.5284, 0.256, 0.7956], ["O", 0.8077, 0.4576, 0.8116], ["O", 0.5444, 0.2376, 0.8516], ["O", 0.0009, 0.3525, 0.9128], ["Al", 0.3935, 0.3413, 0.6664], ["O", 0.356, 0.2983, 0.7571], ["O", 0.4639, 0.2488, 0.9106], ["Al", 0.9189, 0.589, 0.9391], ["Al", 0.1576, 0.3544, 0.6873], ["Al", 0.3966, 0.8952, 0.7503], ["O", 0.5077, 0.4961, 0.6447], ["O", 0.9981, 0.0085, 0.6427], ["O", 0.9878, 0.8668, 0.7621], ["Nd", 0.3218, 0.8116, 0.9214], ["O", 0.1512, 0.3401, 0.9637], ["O", 0.8367, 0.1796, 0.9644], ["Al", 0.8885, 0.3438, 0.6671], ["Al", 0.5042, 0.1548, 0.6617], ["Al", 0.1975, 0.8888, 0.8447], ["O", 0.9613, 0.5065, 0.6446], ["O", 0.6512, 0.3776, 0.7426], ["O", 0.0162, 0.0031, 0.9646], ["Al", 0.4111, 0.5634, 0.935], ["Nd", 0.1598, 0.0717, 0.7404], ["Al", 0.2973, 0.5095, 0.8626], ["O", 0.0578, 0.6937, 0.9142], ["O", 0.0735, 0.7149, 0.6916], ["O", 0.5374, 0.0253, 0.6394], ["O", 0.9876, 0.4969, 0.964], ["O", 0.5143, 0.6046, 0.7548], ["O", 0.0748, 0.1104, 0.803], ["O", 0.7512, 0.2655, 0.6942], ["O", 0.7873, 0.5524, 0.6934], ["Al", 0.7448, 0.1028, 0.7866], ["Nd", 0.7627, 0.0604, 0.7166], ["O", 0.876, 0.2222, 0.8164], ["O", 0.376, 0.0548, 0.7489], ["Al", 0.7117, 0.4081, 0.846], ["O", 0.1572, 0.0049, 0.6926], ["O", 0.5929, 0.9851, 0.7573], ["O", 0.1276, 0.7173, 0.8301], ["O", 0.8674, 0.2338, 0.7596], ["Nd", 0.3308, 0.2758, 0.8207], ["Al", 0.7404, 0.7449, 0.9373], ["O", 0.8415, 0.7609, 0.8103], ["Al", 0.0305, 0.8295, 0.8992], ["Nd", 0.5501, 0.7606, 0.7931], ["Al", 0.4848, 0.871, 0.664], ["Al", 0.9286, 0.633, 0.6667], ["O", 0.8539, 0.3777, 0.8606], ["O", 0.6427, 0.8363, 0.6427], ["O", 0.0597, 0.4454, 0.6907], ["O", 0.5732, 0.8596, 0.6956], ["O", 0.5826, 0.6273, 0.9156], ["O", 0.55, 0.8939, 0.9112], ["Al", 0.1747, 0.0096, 0.9517], ["Al", 0.3878, 0.1438, 0.88], ["O", 0.1397, 0.3457, 0.8489], ["Nd", 0.8405, 0.5997, 0.7677], ["O", 0.4785, 0.4968, 0.9635], ["O", 0.1557, 0.8398, 0.6426], ["O", 0.1857, 0.4258, 0.7441], ["O", 0.6811, 0.7721, 0.8575], ["Al", 0.6852, 0.0346, 0.936], ["O", 0.1779, 0.8516, 0.9646], ["O", 0.3044, 0.0262, 0.8192], ["O", 0.6875, 0.8398, 0.9622], ["O", 0.8287, 0.0448, 0.9131], ["O", 0.8376, 0.689, 0.6428], ["O", 0.9226, 0.0577, 0.8573], ["O", 0.0444, 0.1774, 0.6999], ["O", 0.289, 0.7609, 0.7246], ["Al", 0.5969, 0.6026, 0.8769], ["O", 0.0809, 0.4843, 0.7981], ["O", 0.3453, 0.7803, 0.783], ["O", 0.8307, 0.6641, 0.9623], ["O", 0.3296, 0.9526, 0.8749], ["O", 0.6581, 0.332, 0.9659], ["Al", 0.4937, 0.1125, 0.8191], ["O", 0.7338, 0.5678, 0.8618], ["Al", 0.2144, 0.888, 0.6793], ["Al", 0.0074, 0.1847, 0.83], ["Al", 0.8478, 0.3451, 0.8985], ["Nd", 0.6558, 0.7003, 0.6821], ["O", 0.2046, 0.3376, 0.6485], ["Al", 0.3612, 0.4528, 0.7401], ["Nd", 0.6843, 0.9886, 0.8691], ["O", 0.8597, 0.1965, 0.6452], ["O", 0.024, 0.8506, 0.8607], ["O", 0.6601, 0.3118, 0.6427], ["O", 0.8619, 0.7921, 0.9091], ["O", 0.3424, 0.4159, 0.6988], ["O", 0.3107, 0.5569, 0.9017], ["Al", 0.029, 0.4039, 0.7612], ["Al", 0.1237, 0.6132, 0.715], ["O", 0.3574, 0.1809, 0.6434], ["Al", 0.225, 0.6618, 0.8096], ["Al", 0.007, 0.0176, 0.68], ["O", 0.8532, 0.8997, 0.7003], ["O", 0.2528, 0.1699, 0.8644], ["O", 0.3433, 0.6377, 0.8334], ["O", 0.9988, 0.5396, 0.745]]}, "structure_after_r2scan": {"lattice_angstrom": [[9.228, 5.328, 0.0], [-9.228, 5.328, 0.0], [0.0, 0.0, 45.133]], "sites_fractional": [["Si", 0.9939, 0.5023, 0.6075], ["Si", 0.1659, 0.8356, 0.6073], ["Si", 0.9994, 0.0008, 0.6075], ["Si", 0.1742, 0.3349, 0.6112], ["Si", 0.3348, 0.674, 0.6092], ["Si", 0.3352, 0.167, 0.6061], ["Si", 0.5029, 0.5009, 0.6079], ["Si", 0.6632, 0.8352, 0.6069], ["Si", 0.5081, 0.0042, 0.6034], ["Si", 0.665, 0.3296, 0.607], ["Si", 0.8333, 0.6725, 0.6066], ["Si", 0.8374, 0.1693, 0.6085], ["C", 0.1644, 0.6665, 0.5946], ["C", 0.3355, 0.0011, 0.5931], ["C", 0.1682, 0.169, 0.5943], ["C", 0.3352, 0.5035, 0.5959], ["C", 0.4987, 0.8336, 0.5918], ["C", 0.5007, 0.3345, 0.593], ["C", 0.6659, 0.6686, 0.5936], ["C", 0.8331, 0.0018, 0.5939], ["C", 0.674, 0.171, 0.5917], ["C", 0.8298, 0.5017, 0.5934], ["C", 0.0007, 0.8361, 0.5928], ["C", 0.0059, 0.3381, 0.596], ["Si", 0.1661, 0.6661, 0.552], ["Si", 0.3332, 0.0, 0.5512], ["Si", 0.1669, 0.1676, 0.5519], ["Si", 0.3331, 0.5004, 0.5526], ["Si", 0.4995, 0.8327, 0.5508], ["Si", 0.5003, 0.3337, 0.5513], ["Si", 0.6663, 0.6668, 0.5515], ["Si", 0.8328, 0.0003, 0.5518], ["Si", 0.6688, 0.1677, 0.5508], ["Si", 0.8324, 0.5001, 0.5515], ["Si", 1.0, 0.8337, 0.5514], ["Si", 0.0019, 0.3344, 0.5525], ["C", 0.1667, 0.5, 0.5376], ["C", 0.3333, 0.8333, 0.5376], ["C", 0.1667, 1.0, 0.5376], ["C", 0.3333, 0.3333, 0.5376], ["C", 0.5, 0.6667, 0.5376], ["C", 0.5, 0.1667, 0.5376], ["C", 0.6667, 0.5, 0.5376], ["C", 0.8333, 0.8333, 0.5376], ["C", 0.6667, 1.0, 0.5376], ["C", 0.8333, 0.3333, 0.5376], ["C", 0.0, 0.6667, 0.5376], ["C", 0.0, 0.1667, 0.5376], ["Si", 0.1667, 0.5, 0.4956], ["Si", 0.3333, 0.8333, 0.4956], ["Si", 0.1667, 1.0, 0.4956], ["Si", 0.3333, 0.3333, 0.4956], ["Si", 0.5, 0.6667, 0.4956], ["Si", 0.5, 0.1667, 0.4956], ["Si", 0.6667, 0.5, 0.4956], ["Si", 0.8333, 0.8333, 0.4956], ["Si", 0.6667, 1.0, 0.4956], ["Si", 0.8333, 0.3333, 0.4956], ["Si", 0.0, 0.6667, 0.4956], ["Si", 0.0, 0.1667, 0.4956], ["C", 0.1667, 0.6667, 0.4816], ["C", 0.3333, 0.0, 0.4816], ["C", 0.1667, 0.1667, 0.4816], ["C", 0.3333, 0.5, 0.4816], ["C", 0.5, 0.8333, 0.4816], ["C", 0.5, 0.3333, 0.4816], ["C", 0.6667, 0.6667, 0.4816], ["C", 0.8333, 0.0, 0.4816], ["C", 0.6667, 0.1667, 0.4816], ["C", 0.8333, 0.5, 0.4816], ["C", 0.0, 0.8333, 0.4816], ["C", 0.0, 0.3333, 0.4816], ["Si", 0.1667, 0.6667, 0.4398], ["Si", 0.3333, 0.0, 0.4398], ["Si", 0.1667, 0.1667, 0.4398], ["Si", 0.3333, 0.5, 0.4398], ["Si", 0.5, 0.8333, 0.4398], ["Si", 0.5, 0.3333, 0.4398], ["Si", 0.6667, 0.6667, 0.4398], ["Si", 0.8333, 0.0, 0.4398], ["Si", 0.6667, 0.1667, 0.4398], ["Si", 0.8333, 0.5, 0.4398], ["Si", 0.0, 0.8333, 0.4398], ["Si", 0.0, 0.3333, 0.4398], ["C", 1.0, 0.5, 0.426], ["C", 0.1667, 0.8333, 0.426], ["C", 0.0, 0.0, 0.426], ["C", 0.1667, 0.3333, 0.426], ["C", 0.3333, 0.6667, 0.426], ["C", 0.3333, 0.1667, 0.426], ["C", 0.5, 0.5, 0.426], ["C", 0.6667, 0.8333, 0.426], ["C", 0.5, 1.0, 0.426], ["C", 0.6667, 0.3333, 0.426], ["C", 0.8333, 0.6667, 0.426], ["C", 0.8333, 0.1667, 0.426], ["Si", 1.0, 0.5, 0.384], ["Si", 0.1667, 0.8333, 0.384], ["Si", 0.0, 0.0, 0.384], ["Si", 0.1667, 0.3333, 0.384], ["Si", 0.3333, 0.6667, 0.384], ["Si", 0.3333, 0.1667, 0.384], ["Si", 0.5, 0.5, 0.384], ["Si", 0.6667, 0.8333, 0.384], ["Si", 0.5, 1.0, 0.384], ["Si", 0.6667, 0.3333, 0.384], ["Si", 0.8333, 0.6667, 0.384], ["Si", 0.8333, 0.1667, 0.384], ["C", 0.1667, 0.6667, 0.3701], ["C", 0.3333, 0.0, 0.3701], ["C", 0.1667, 0.1667, 0.3701], ["C", 0.3333, 0.5, 0.3701], ["C", 0.5, 0.8333, 0.3701], ["C", 0.5, 0.3333, 0.3701], ["C", 0.6667, 0.6667, 0.3701], ["C", 0.8333, 0.0, 0.3701], ["C", 0.6667, 0.1667, 0.3701], ["C", 0.8333, 0.5, 0.3701], ["C", 0.0, 0.8333, 0.3701], ["C", 0.0, 0.3333, 0.3701], ["H", 0.1667, 0.6667, 0.3464], ["H", 0.3333, 0.0, 0.3464], ["H", 0.1667, 0.1667, 0.3464], ["H", 0.3333, 0.5, 0.3464], ["H", 0.5, 0.8333, 0.3464], ["H", 0.5, 0.3333, 0.3464], ["H", 0.6667, 0.6667, 0.3464], ["H", 0.8333, 0.0, 0.3464], ["H", 0.6667, 0.1667, 0.3464], ["H", 0.8333, 0.5, 0.3464], ["H", 0.0, 0.8333, 0.3464], ["H", 0.0, 0.3333, 0.3464], ["Si", 0.994, 0.4979, 0.0002], ["Si", 0.1687, 0.8336, 0.0014], ["Si", 0.9981, 0.9982, 0.001], ["Si", 0.1652, 0.3304, 0.0], ["Si", 0.3344, 0.661, 0.9972], ["Si", 0.3322, 0.1662, 0.0006], ["Si", 0.4935, 0.4949, 0.9983], ["Si", 0.6669, 0.8293, 0.9995], ["Si", 0.5052, 0.9992, 0.9986], ["Si", 0.6612, 0.3279, 0.0005], ["Si", 0.831, 0.6626, 0.9998], ["Si", 0.8302, 0.1624, 0.0011], ["C", 0.1669, 0.6636, 0.012], ["C", 0.3376, 0.9998, 0.0138], ["C", 0.1647, 0.1655, 0.0146], ["C", 0.3305, 0.4975, 0.0135], ["C", 0.4989, 0.8291, 0.0123], ["C", 0.4977, 0.3327, 0.0138], ["C", 0.6641, 0.6626, 0.0127], ["C", 0.8309, 0.9967, 0.014], ["C", 0.6661, 0.164, 0.0144], ["C", 0.8298, 0.497, 0.014], ["C", 0.9986, 0.8302, 0.0142], ["C", 0.9975, 0.3319, 0.0136], ["Si", 0.1672, 0.6659, 0.0552], ["Si", 0.335, 0.0004, 0.0556], ["Si", 0.1665, 0.1669, 0.056], ["Si", 0.3329, 0.4998, 0.0554], ["Si", 0.4994, 0.8321, 0.055], ["Si", 0.4993, 0.3335, 0.0555], ["Si", 0.6659, 0.6657, 0.0552], ["Si", 0.8327, 0.9993, 0.0559], ["Si", 0.6661, 0.1658, 0.0559], ["Si", 0.8326, 0.4995, 0.0558], ["Si", 0.9996, 0.8327, 0.0558], ["Si", 0.9994, 0.3331, 0.0557], ["C", 0.1667, 0.5, 0.0696], ["C", 0.3333, 0.8333, 0.0696], ["C", 0.1667, 1.0, 0.0696], ["C", 0.3333, 0.3333, 0.0696], ["C", 0.5, 0.6667, 0.0696], ["C", 0.5, 0.1667, 0.0696], ["C", 0.6667, 0.5, 0.0696], ["C", 0.8333, 0.8333, 0.0696], ["C", 0.6667, 1.0, 0.0696], ["C", 0.8333, 0.3333, 0.0696], ["C", 0.0, 0.6667, 0.0696], ["C", 0.0, 0.1667, 0.0696], ["Si", 0.1667, 0.5, 0.1116], ["Si", 0.3333, 0.8333, 0.1116], ["Si", 0.1667, 1.0, 0.1116], ["Si", 0.3333, 0.3333, 0.1116], ["Si", 0.5, 0.6667, 0.1116], ["Si", 0.5, 0.1667, 0.1116], ["Si", 0.6667, 0.5, 0.1116], ["Si", 0.8333, 0.8333, 0.1116], ["Si", 0.6667, 1.0, 0.1116], ["Si", 0.8333, 0.3333, 0.1116], ["Si", 0.0, 0.6667, 0.1116], ["Si", 0.0, 0.1667, 0.1116], ["C", 0.1667, 0.6667, 0.1255], ["C", 0.3333, 0.0, 0.1255], ["C", 0.1667, 0.1667, 0.1255], ["C", 0.3333, 0.5, 0.1255], ["C", 0.5, 0.8333, 0.1255], ["C", 0.5, 0.3333, 0.1255], ["C", 0.6667, 0.6667, 0.1255], ["C", 0.8333, 0.0, 0.1255], ["C", 0.6667, 0.1667, 0.1255], ["C", 0.8333, 0.5, 0.1255], ["C", 0.0, 0.8333, 0.1255], ["C", 0.0, 0.3333, 0.1255], ["Si", 0.1667, 0.6667, 0.1674], ["Si", 0.3333, 0.0, 0.1674], ["Si", 0.1667, 0.1667, 0.1674], ["Si", 0.3333, 0.5, 0.1674], ["Si", 0.5, 0.8333, 0.1674], ["Si", 0.5, 0.3333, 0.1674], ["Si", 0.6667, 0.6667, 0.1674], ["Si", 0.8333, 0.0, 0.1674], ["Si", 0.6667, 0.1667, 0.1674], ["Si", 0.8333, 0.5, 0.1674], ["Si", 0.0, 0.8333, 0.1674], ["Si", 0.0, 0.3333, 0.1674], ["C", 1.0, 0.5, 0.1812], ["C", 0.1667, 0.8333, 0.1812], ["C", 0.0, 0.0, 0.1812], ["C", 0.1667, 0.3333, 0.1812], ["C", 0.3333, 0.6667, 0.1812], ["C", 0.3333, 0.1667, 0.1812], ["C", 0.5, 0.5, 0.1812], ["C", 0.6667, 0.8333, 0.1812], ["C", 0.5, 1.0, 0.1812], ["C", 0.6667, 0.3333, 0.1812], ["C", 0.8333, 0.6667, 0.1812], ["C", 0.8333, 0.1667, 0.1812], ["Si", 1.0, 0.5, 0.2231], ["Si", 0.1667, 0.8333, 0.2231], ["Si", 0.0, 0.0, 0.2231], ["Si", 0.1667, 0.3333, 0.2231], ["Si", 0.3333, 0.6667, 0.2231], ["Si", 0.3333, 0.1667, 0.2231], ["Si", 0.5, 0.5, 0.2231], ["Si", 0.6667, 0.8333, 0.2231], ["Si", 0.5, 1.0, 0.2231], ["Si", 0.6667, 0.3333, 0.2231], ["Si", 0.8333, 0.6667, 0.2231], ["Si", 0.8333, 0.1667, 0.2231], ["C", 0.1667, 0.6667, 0.2371], ["C", 0.3333, 0.0, 0.2371], ["C", 0.1667, 0.1667, 0.2371], ["C", 0.3333, 0.5, 0.2371], ["C", 0.5, 0.8333, 0.2371], ["C", 0.5, 0.3333, 0.2371], ["C", 0.6667, 0.6667, 0.2371], ["C", 0.8333, 0.0, 0.2371], ["C", 0.6667, 0.1667, 0.2371], ["C", 0.8333, 0.5, 0.2371], ["C", 0.0, 0.8333, 0.2371], ["C", 0.0, 0.3333, 0.2371], ["H", 0.1667, 0.6667, 0.2608], ["H", 0.3333, 0.0, 0.2608], ["H", 0.1667, 0.1667, 0.2608], ["H", 0.3333, 0.5, 0.2608], ["H", 0.5, 0.8333, 0.2608], ["H", 0.5, 0.3333, 0.2608], ["H", 0.6667, 0.6667, 0.2608], ["H", 0.8333, 0.0, 0.2608], ["H", 0.6667, 0.1667, 0.2608], ["H", 0.8333, 0.5, 0.2608], ["H", 0.0, 0.8333, 0.2608], ["H", 0.0, 0.3333, 0.2608], ["O", 0.5302, 0.0002, 0.9619], ["O", 0.3983, 0.9673, 0.6819], ["O", 0.7086, 0.1493, 0.9114], ["Al", 0.9186, 0.8968, 0.7927], ["Al", 0.8249, 0.7144, 0.8478], ["Al", 0.9944, 0.3308, 0.9509], ["O", 0.5904, 0.0028, 0.8163], ["O", 0.7751, 0.9282, 0.788], ["Al", 0.4746, 0.2199, 0.7591], ["O", 0.3458, 0.7028, 0.645], ["O", 0.1343, 0.9722, 0.9148], ["O", 0.7769, 0.4127, 0.9157], ["Al", 0.6658, 0.3569, 0.7053], ["Al", 0.6195, 0.2399, 0.9309], ["O", 0.4395, 0.4506, 0.8554], ["O", 0.3421, 0.6565, 0.9596], ["O", 0.4921, 0.27, 0.6888], ["Al", 0.9216, 0.3787, 0.8219], ["Nd", 0.0637, 0.1422, 0.8993], ["O", 0.313, 0.1539, 0.965], ["O", 0.5057, 0.2258, 0.7969], ["O", 0.7899, 0.4235, 0.8108], ["O", 0.5321, 0.1996, 0.8527], ["O", 0.999, 0.3199, 0.9125], ["Al", 0.3894, 0.3331, 0.666], ["O", 0.3366, 0.269, 0.7565], ["O", 0.453, 0.1481, 0.9144], ["Al", 0.8934, 0.5812, 0.9346], ["Al", 0.1542, 0.3421, 0.6883], ["Al", 0.3902, 0.8723, 0.7497], ["O", 0.5058, 0.4898, 0.6447], ["O", 0.997, 0.0029, 0.6428], ["O", 0.9745, 0.8378, 0.7619], ["Nd", 0.3202, 0.8261, 0.9266], ["O", 0.1483, 0.3316, 0.9637], ["O", 0.8356, 0.1633, 0.9637], ["Al", 0.8814, 0.3307, 0.6668], ["Al", 0.4954, 0.1426, 0.6615], ["Al", 0.1784, 0.8476, 0.8441], ["O", 0.9525, 0.4951, 0.6447], ["O", 0.6378, 0.3556, 0.7436], ["O", 0.0053, 0.9947, 0.9648], ["Al", 0.4136, 0.5644, 0.9344], ["Nd", 0.1513, 0.0384, 0.7403], ["Al", 0.2929, 0.4828, 0.8614], ["O", 0.0648, 0.6717, 0.9143], ["O", 0.0602, 0.6939, 0.6912], ["O", 0.5326, 0.0167, 0.6393], ["O", 0.9768, 0.4832, 0.9628], ["O", 0.4994, 0.5759, 0.7573], ["O", 0.0592, 0.0724, 0.806], ["O", 0.7466, 0.2518, 0.6948], ["O", 0.7704, 0.5366, 0.6939], ["Al", 0.7357, 0.0717, 0.786], ["Nd", 0.7557, 0.0431, 0.7153], ["O", 0.8667, 0.1957, 0.8146], ["O", 0.3675, 0.0314, 0.7495], ["Al", 0.698, 0.3727, 0.8461], ["O", 0.1477, 0.9816, 0.6932], ["O", 0.5868, 0.9605, 0.7566], ["O", 0.1094, 0.6799, 0.8279], ["O", 0.8595, 0.2012, 0.758], ["Nd", 0.3118, 0.2363, 0.8235], ["Al", 0.7529, 0.7748, 0.9318], ["O", 0.8283, 0.7231, 0.8095], ["Al", 0.0314, 0.8021, 0.8984], ["Nd", 0.5364, 0.7349, 0.7939], ["Al", 0.4819, 0.8607, 0.6633], ["Al", 0.9124, 0.6151, 0.6672], ["O", 0.8487, 0.3513, 0.8594], ["O", 0.6388, 0.8293, 0.6426], ["O", 0.0514, 0.4292, 0.6902], ["O", 0.5633, 0.8417, 0.6955], ["O", 0.5849, 0.6317, 0.9142], ["O", 0.5372, 0.8678, 0.9125], ["Al", 0.1625, 0.001, 0.9523], ["Al", 0.3756, 0.0998, 0.8806], ["O", 0.1403, 0.3183, 0.8465], ["Nd", 0.8278, 0.5713, 0.7684], ["O", 0.4726, 0.492, 0.9628], ["O", 0.1573, 0.8343, 0.6427], ["O", 0.1758, 0.408, 0.7418], ["O", 0.6783, 0.7467, 0.857], ["Al", 0.682, 0.9941, 0.9387], ["O", 0.1768, 0.8508, 0.9649], ["O", 0.2918, 0.9945, 0.8212], ["O", 0.6783, 0.8368, 0.9625], ["O", 0.8111, 0.9559, 0.9161], ["O", 0.8318, 0.6814, 0.6432], ["O", 0.9106, 0.0542, 0.8612], ["O", 0.0439, 0.1631, 0.7007], ["O", 0.2752, 0.7456, 0.7234], ["Al", 0.5856, 0.5766, 0.8771], ["O", 0.069, 0.4538, 0.7964], ["O", 0.3348, 0.7534, 0.7818], ["O", 0.8299, 0.657, 0.9632], ["O", 0.2953, 0.9057, 0.8759], ["O", 0.651, 0.3148, 0.9653], ["Al", 0.4814, 0.0807, 0.8192], ["O", 0.7174, 0.5319, 0.8614], ["Al", 0.2086, 0.8665, 0.6798], ["Al", 0.9933, 0.1584, 0.8306], ["Al", 0.8507, 0.319, 0.8973], ["Nd", 0.6505, 0.6909, 0.6802], ["O", 0.2026, 0.3302, 0.6488], ["Al", 0.3501, 0.4291, 0.7403], ["Nd", 0.6696, 0.952, 0.8714], ["O", 0.8548, 0.186, 0.6449], ["O", 0.0086, 0.8192, 0.8599], ["O", 0.6543, 0.3019, 0.6428], ["O", 0.8545, 0.7153, 0.9109], ["O", 0.342, 0.4073, 0.6988], ["O", 0.3088, 0.516, 0.9003], ["Al", 0.0165, 0.376, 0.7594], ["Al", 0.1108, 0.5932, 0.7147], ["O", 0.3535, 0.1737, 0.6431], ["Al", 0.2135, 0.6304, 0.8079], ["Al", 0.0042, 0.005, 0.68], ["O", 0.8459, 0.8891, 0.6994], ["O", 0.2516, 0.1506, 0.869], ["O", 0.3355, 0.6111, 0.8316], ["O", 0.9848, 0.5142, 0.7445]]}, "definitions": "The barrier for holes is the channel's valence edge less the insulator's, and that for electrons is the insulator's conduction edge less the channel's. By our own rule, the glass's valence edge passes over one filled level for every 20 anions, which in oxides usually puts it 0.2 to 0.7 eV under the highest, and with nitrogen can put it further. Its conduction edge passes over up to as many empty levels that are spread over fewer than ten atoms.", "run_times": ["r²SCAN and HSE06 on the channel's crystal in our DFT code (8 atoms): 8 s on 16 vCPUs (Intel Xeon).", "melt, quench and vibrations of the glass with PET-MAD, 6 runs (115 atoms): 941 to 2,839 s each on 4 vCPUs (AMD EPYC, Intel Xeon).", "r²SCAN relaxation of the glass in our DFT code, 6 runs (115 atoms): 229 to 498 s each on 16 vCPUs (AMD EPYC, Intel Xeon).", "levels of the glass in our DFT code, once with HSE06 and twice with dielectric-dependent PBE0, 6 runs (115 atoms): 176 to 435 s each on 16 vCPUs (AMD EPYC, Intel Xeon).", "melt and quench of the insulator on the channel with PET-MAD, 10 runs (290 atoms): 1,314 to 1,888 s each on 16 vCPUs (AMD EPYC).", "r²SCAN relaxation of the stack in our DFT code, 10 runs (386 atoms): 191 to 521 s each on 16 vCPUs (AMD EPYC)."]}